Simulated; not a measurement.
{"formula": "BaFeSi4O10", "space_group": "P2_12_12", "property": "Bader charges", "method": {"name": "r²SCAN+U (U = 2.5 eV on Fe), with Bader's analysis of the density", "program": "our DFT code", "known_error": "In our tests on over 100 crystals, our DFT code's and VASP's mean charges of an element differed by 0.01 e in the median, and by about 0.3 e at most, in perchlorates, where our DFT code's match a calculation with all the electrons."}, "notes": ["Sites are numbered by element in the order of the structure's list, and are given only where an element's atoms differ by 0.05 e or more.", "A Bader charge is not an oxidation state: in a salt it's usually smaller, and in an alloy it also counts how the atoms share the space.", "Our own script averages the atoms' charges, and gives any maximum of the density on a bond between two like atoms of a non-metal or metalloid to those atoms.", "The remaining notes are on the crystal's structure and ground state.", "In our tests on oxides, the gap in r²SCAN with a U missed measured ones by 0.5 eV on average, and was about as often too wide as too narrow.", "r²SCAN+U can choose the wrong magnetic order, or give one to a crystal that really has none."], "caution": "The crystal's structure or ground state is in some doubt; see the notes after the results.", "values": {"mean_charges_e": {"Ba": 1.69, "Fe": 1.47, "Si": 3.35, "O": -1.65}, "charges_of_unlike_sites_e": {"O1": -1.7, "O2": -1.59, "O3": -1.7, "O4": -1.58, "O5": -1.7}, "mean_basin_volumes_Å3": {"Ba": 24.7, "Fe": 15.0, "Si": 2.7, "O": 17.4}}, "structure": {"cell": {"a": 7.416, "b": 7.564, "c": 8.084}, "sites": [["Ba", "2a", 0, 0, 0.0236], ["Fe", "2b", 0, 0.5, 0.81], ["Si", "4c", 0.1846, 0.2798, 0.3279], ["Si", "4c", 0.2426, 0.6844, 0.2948], ["O", "4c", 0.0274, 0.7194, 0.2731], ["O", "4c", 0.1499, 0.2762, 0.8528], ["O", "4c", 0.1923, 0.2552, 0.5263], ["O", "4c", 0.2259, 0.6266, 0.7769], ["O", "4c", 0.2251, 0.9705, 0.7194]], "relaxed_in": "r²SCAN+U (U = 2.5 eV on Fe)", "starting_structure": "a calculated one from the Materials Project"}, "ground_state": {"method": "r²SCAN+U", "program": "our DFT code", "energy_above_hull_meV_per_atom": 0, "magnetic_order": "ferromagnetic", "kind_of_order_is_decided_in_this_method": false}, "notes_on_the_results": {"notes": ["The remaining notes are on the crystal's structure and ground state.", "The magnetic order is undecided, since the lowest states are too close to rank with confidence.", "The gap depends on the order: in r²SCAN+U and on the same k-points, another state, with opposed spins and no net moment, has a gap that is 0.10 eV wider."]}, "run_times": {"this_property": ["Our DFT code, r²SCAN+U single point with Bader charges (32 atoms, 96 k-points, spin-polarised): 64 s on 16 vCPUs (AMD EPYC)."]}}